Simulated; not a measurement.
{"formula": "PtN2S2", "space_group": "C2/m", "property": "Seebeck coefficient against doping and temperature", "of": {"carriers": "holes"}, "method": {"name": "Boltzmann equation at a constant relaxation time, on r²SCAN's bands with spin–orbit coupling and without rVV10", "program": "The DFT code and BoltzTraP2 26.3.1", "known_error": "In our only tests with gaps over 1 eV in r²SCAN, on three oxides and TiCoSb, whose gaps reach 2.2 eV, it fell short of all 14 measured coefficients, typically by a third. Our checks add no k-points between the lines that a note describes, so a value can occasionally be off by several times what they show, above all where many bands cross near an edge, as in a supercell."}, "notes": ["Each mass is that of one parabolic band with as many holes and the same conductivity or Seebeck coefficient.", "While one sign of carrier conducts, the coefficient depends on how the relaxation time changes with energy, and not on its length. The second set of values has scattering in proportion to the density of states, which in doped crystals missed measurements by more, nearly always falling short, and sometimes had the wrong sign.", "Doping only moves the Fermi level in the static crystal's bands, which is crude at 10²¹ per cm³. Phonon drag and polarons are left out, and whether the crystal can be so doped or so heated isn't calculated.", "The remaining notes are on the crystal's structure and ground state.", "The gap in r²SCAN+rVV10 is typically 20 to 30% too narrow, by our tests."], "caution": "Some of these results are doubtful; see the notes after them.", "values": {"net_doping_per_cm3": [1e+18, 1e+19, 1e+20, 1e+21], "seebeck_coefficient_microvolt_per_K": {"300 K": [794, 596, 397, 196], "600 K": [837, 638, 440, 239], "900 K": [866, 668, 470, 270]}, "seebeck_coefficient_with_scattering_by_density_of_states_microvolt_per_K": {"300 K": [836, 638, 439, 239], "600 K": [868, 670, 471, 267], "900 K": [880, 682, 483, 280]}, "seebeck_coefficient_by_axis_microvolt_per_K": {"best conducting": {"300 K": [794, 596, 397, 196], "600 K": [837, 639, 440, 239], "900 K": [867, 669, 470, 271]}, "second": {"300 K": [795, 596, 398, 196], "600 K": [837, 638, 440, 239], "900 K": [867, 669, 470, 271]}, "third": {"300 K": [760, 561, 362, 161], "600 K": [793, 594, 395, 193], "900 K": [812, 615, 416, 215]}}, "conductivity_over_relaxation_time_1e18_per_ohm_m_s": {"300 K": [0.0081, 0.081, 0.81, 8.0], "600 K": [0.0082, 0.082, 0.82, 8.2], "900 K": [0.0084, 0.084, 0.84, 8.5]}, "conductivity_over_relaxation_time_by_axis_1e18_per_ohm_m_s": {"best conducting": {"300 K": [0.012, 0.12, 1.2, 12], "600 K": [0.012, 0.12, 1.2, 12], "900 K": [0.013, 0.13, 1.3, 13]}, "second": {"300 K": [0.012, 0.12, 1.2, 12], "600 K": [0.012, 0.12, 1.2, 12], "900 K": [0.013, 0.13, 1.3, 13]}, "third": {"300 K": [0.00033, 0.0033, 0.033, 0.29], "600 K": [0.00024, 0.0024, 0.024, 0.22], "900 K": [0.0002, 0.002, 0.02, 0.19]}}, "undoped_seebeck_coefficient_microvolt_per_K": {"900 K": -637}, "undoped_seebeck_coefficient_with_scattering_by_density_of_states_microvolt_per_K": {"900 K": -622}, "undoped_seebeck_coefficient_by_axis_microvolt_per_K": {"best conducting": {"900 K": -652}, "second": {"900 K": -617}, "third": {"900 K": -781}}, "undoped_conductivity_over_relaxation_time_1e18_per_ohm_m_s": {"900 K": 0.00029}, "undoped_conductivity_over_relaxation_time_by_axis_1e18_per_ohm_m_s": {"best conducting": {"900 K": 0.00044}, "second": {"900 K": 0.00041}, "third": {"900 K": 9.9e-06}}, "undoped_carriers_of_each_sign_per_cm3": {"900 K": 8200000000000000.0}, "fermi_level_below_the_valence_band_top_eV": {"300 K": [-0.19, -0.13, -0.07, 0.0], "600 K": [-0.41, -0.29, -0.17, -0.04], "900 K": [-0.64, -0.46, -0.28, -0.09]}, "conductivity_mass_in_electron_masses": {"300 K": [3.5, 3.5, 3.5, 3.5], "600 K": [3.4, 3.4, 3.4, 3.4], "900 K": [3.3, 3.3, 3.3, 3.3]}, "seebeck_mass_in_electron_masses": {"300 K": [10, 10, 10, 9.3], "600 K": [7.1, 7.1, 7.1, 6.7], "900 K": [6.0, 6.0, 6.0, 5.8]}, "highest_power_factor_over_relaxation_time_1e10_W_per_m_K2_s": {"300 K": 31, "600 K": 47, "900 K": 62}, "doping_at_that_power_factor_per_cm3": {"300 K": 1e+21, "600 K": 1e+21, "900 K": 1e+21}, "seebeck_coefficient_at_that_power_factor_microvolt_per_K": {"300 K": 196, "600 K": 239, "900 K": 270}, "gap_of_these_bands_eV": 1.95}, "structure": {"cell": {"a": 6.117, "b": 3.528, "c": 9.237, "beta": 95.18}, "sites": [["Pt", "2a", 0, 0, 0], ["N", "4i", 0.0416, 0, 0.45], ["S", "4i", 0.3149, 0, 0.8651]], "relaxed_in": "r²SCAN+rVV10", "starting_structure": "a calculated one from the Alexandria database"}, "ground_state": {"method": "r²SCAN+rVV10", "program": "dft", "energy_above_hull_meV_per_atom": 20, "magnetic_order": "none"}, "notes_on_the_results": {"notes": ["The bands have a gap of 1.95 eV, against a gap of 2.01 eV without spin–orbit coupling.", "Within 0.3 eV of their top, the valence bands have maxima at a point near k = (0.26, 0.11, 0.08) (one valley) and at a point near k = (0.37, 0.03, −0.35) (2 valleys, 0.24 eV lower). Here k is in the reciprocal axes of the conventional cell. Valleys with a barrier of under 15 meV between them count as one. Where two bands cross, the interpolation can make the crossing look like a valley.", "The sums count the calculated bands' states within 1.2 eV of the band edges, with BoltzTraP2's limit on the Fermi function's argument (fd._FD_XMAX) set to 60. For the second set, our script finds the mean squared velocity at each energy in bins of 0.005 meV, on up to eight randomly shifted k-meshes.", "BoltzTraP2 interpolated the bands from 2,804 k-points that symmetry leaves distinct, and misses further points near the edges by about 1 meV. The crystal's lattice planes lie up to 9.2 Å apart, so each k-point near a band edge was put on a line of 16 across the zone, at right angles to those planes. As a check, the sums were repeated with lines of half as many, and with a Fourier series that is smoother from one line to the next, each time with other random shifts. That changes the given tables of Seebeck coefficients and conductivities by 1% or less, with a coefficient's size taken as at least 86 μV/K and at most 500.", "The undoped values hang on the gap, and the coefficient above all on the assumption that electrons and holes have the same relaxation time. At 900 K they hold only for a perfect crystal, since a real one's defects can outnumber so few carriers. At 300 and 600 K so few carriers cross the gap that they aren't given.", "The values without an axis are for grains of all orientations side by side. In so low a symmetry the axes are the conductivity's principal ones, which are found anew at each doping and temperature. It can conduct under 5% as well along the third as it does at best, so the coefficient there is of little use.", "The highest power factor is sought among the dopings of 10¹⁷ to 10²¹ per cm³ that give the coefficient the carriers' own sign, and leave the Fermi level within 0.5 eV of the gap. At 300, 600 and 900 K it is still rising at one of those limits."]}, "run_times": {"this_property": ["r²SCAN single point, 2 runs (5 atoms): 5 s (98 k-points) and 11 s (384 k-points) on 4 vCPUs (AMD EPYC).", "r²SCAN single point with band energies, 3 runs (5 atoms, 98 k-points): from 5 s (bands at 15 k-points) to 8 s (bands at 165 k-points) on 4 vCPUs (AMD EPYC), summing to 19 s.", "r²SCAN+SOC single point with band energies, 3 runs (5 atoms, 98 k-points): from 6 s (bands at 112 k-points) to 10 s (bands at 307 k-points) on 16 vCPUs (AMD EPYC), summing to 24 s.", "r²SCAN+SOC single point with band energies, 9 runs (5 atoms, 98 k-points): from 25 s to 1.8 min (both of those: bands at 241 k-points) on 4 vCPUs (Intel Xeon), summing to 8.2 min.", "BoltzTraP2, band interpolation and Boltzmann transport, 3 runs (5 atoms, 6 bands): from 26 s (1,414 irreducible k-points) to 82 s (2,804 irreducible k-points) on 4 vCPUs (AMD EPYC), summing to 3.1 min.", "BoltzTraP2, band interpolation and search for valleys (5 atoms, 6 bands, 642 irreducible k-points): 8 s on 4 vCPUs (AMD EPYC).", "Together these used 54 vCPU-minutes."]}}